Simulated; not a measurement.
{"formula": "Cs2P2S6", "space_group": "Immm", "property": "electronic permittivity and Born charges", "method": {"name": "HSE06 perturbation theory, with the ions held, on the structure from r²SCAN+rVV10", "program": "dft", "known_error": "In our tests of HSE06 on 19 crystals without moments, the electronic permittivity was typically 2% from the measured one, and at worst 35% too low."}, "notes": ["The indices and the reflectance, at normal incidence, hold well below the gap and above the vibrations, and the polarisability is by Clausius and Mossotti's relation. A single permittivity is a mean over directions, and the single index and the reflectance follow from the mean electronic permittivity. The principal indices are listed lowest first, and the birefringence is their spread.", "Tensors have x along a and y in the plane of a and b, and a Born tensor is that of the atom at its site's listed position, with a row for each direction of the field. An element's sites are numbered in the structure's order.", "The structure's stability wasn't tested in HSE06.", "The remaining notes are on the crystal's structure and ground state.", "The gap in r²SCAN+rVV10 is typically 20 to 30% too narrow, by our tests."], "structure": {"cell": {"a": 7.136, "b": 8.711, "c": 9.458}, "sites": [["Cs", "4g", 0, 0.2655, 0], ["P", "4i", 0, 0, 0.3429], ["S", "4h", 0, 0.1791, 0.5], ["S", "8m", 0.2377, 0, 0.2361]], "relaxed_in": "r²SCAN+rVV10", "starting_structure": "a calculated one from the Materials Project"}, "values": {"electronic_permittivity": 3.53, "refractive_index": 1.88, "principal_refractive_indices": [1.75, 1.921, 1.955], "birefringence": 0.205, "reflectance_below_the_gap": 0.093, "electronic_polarisability_Å3_per_formula_unit": 32.1, "electronic_permittivity_tensor": [[3.69, 0, 0], [0, 3.06, 0], [0, 0, 3.82]], "born_charges_e": [{"site": "Cs", "mean": 1.29, "tensor": [[1.33, 0, 0], [0, 1.25, 0], [0, 0, 1.31]]}, {"site": "P", "mean": 2.35, "tensor": [[2.77, 0, 0], [0, 0.74, 0], [0, 0, 3.53]]}, {"site": "S1", "mean": -1.06, "tensor": [[-0.52, 0, 0], [0, -0.71, 0], [0, 0, -1.95]]}, {"site": "S2", "mean": -1.29, "tensor": [[-1.79, 0, 0.44], [0, -0.63, 0], [0.7, 0, -1.44]]}]}, "ground_state": {"method": "r²SCAN+rVV10", "program": "dft", "energy_above_hull_meV_per_atom": 0, "magnetic_order": "none"}, "run_times": {"this_property": ["HSE06 single point (10 atoms, 16 k-points): 7 s on 16 vCPUs (AMD EPYC).", "HSE06 DFPT permittivity and Born charges with their ground state (10 atoms, 16 k-points, further k-points of its own for the field's response): 37 s on 16 vCPUs (AMD EPYC).", "Together these used 12 vCPU-minutes."]}}